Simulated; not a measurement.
{"formula": "Ti3Se4", "space_group": "P6_3/m", "property": "core-level shift in X-ray photoemission", "of": {"line": "Ti 2p", "reference": "titanium, in space group 194"}, "method": {"name": "r²SCAN without spin–orbit coupling, with a core electron lifted to the Fermi level on one atom in a supercell of 42 atoms, and the valence electrons relaxed (ΔSCF). Our own script subtracts the reference crystal's result", "program": "VASP 6.6.1", "known_error": "Our only tests on magnets were ten lines of Fe, Co, Ni, NiO, Co₃Sn₂S₂, CuBi₂O₄ and VN (to which r²SCAN gives moments), of which divalent Cu's lay 1.5 eV below the measured one, and the others from 0.7 below to 0.4 above, while in ionic oxides without moments most lines were about 1 eV too high."}, "notes": ["A positive shift is a higher binding energy than the reference's. The initial-state part is from the level's depth in the ground state, and the screening part is positive where the hole is screened less well than in the reference. Satellites, vibrations and surfaces are left out.", "The level's depth is from the crystal's own cell, and the screening part from two runs of the supercell with the same settings, with the hole and without. There the hole's atom is a species of its own, and the others may have softer PAW files.", "The reference was calculated at its measured structure.", "The remaining notes are on the crystal's structure and ground state.", "Without a U, r²SCAN can turn an insulating sulfide or selenide with moments into a metal, as r²SCAN did GaV₄S₈ in our tests, though most such metals had no gap in HSE06 either."], "caution": "The crystal's structure or ground state is in some doubt; see the notes after the results.", "values": {"binding_energy_from_the_fermi_level_eV": 454.24, "binding_energy_shift_eV": 0.44, "initial_state_part_eV": 0.65, "screening_part_eV": -0.21, "counted_from": "the Fermi level", "reference_counted_from": "the Fermi level"}, "structure": {"cell": {"a": 9.889, "c": 3.606}, "sites": [["Ti", "6h", 0.4881, 0.1278, 0.25], ["Se", "2c", "1/3", "2/3", 0.25], ["Se", "6h", 0.3506, 0.3018, 0.25]], "relaxed_in": "r²SCAN", "starting_structure": "a calculated one from the Materials Project"}, "ground_state": {"method": "r²SCAN", "program": "our DFT code", "energy_above_hull_meV_per_atom": 0, "magnetic_order": "ferrimagnetic", "kind_of_order_is_decided_in_this_method": false}, "notes_on_the_results": {"notes": ["The spins were started in the crystal's ferrimagnetic order. The reference, titanium, is calculated with no moments allowed, so any shift includes what the moments themselves do. The calculated moment on Ti, if it is real, would split the line into a multiplet. That is left out, since the level is averaged over both spins, so a spectrum's tallest peak may lie elsewhere. The hole changes its atom's valence moment from 0.6 to 0.0 μB. A real line then has satellites, and this is the energy of its best screened part. With the hole, the moments of other atoms changed markedly, which they may have no time to do in photoemission, so the energy may be too low.", "The remaining notes are on the crystal's structure and ground state.", "Only some starts reach its moments, and DFT often gives such a metal moments that the real one lacks, so this one's may not be real.", "In its magnetic order, a distortion strains the crystal by up to 0.3% and shifts atoms by up to 0.02 Å, which is averaged out in the structure that is given."]}, "run_times": {"this_property": ["VASP, r²SCAN ground state with its core levels, 2 runs: 37 s (2 atoms, 6,776 k-points) and 14 min (14 atoms, 270 k-points, spin-polarised) on 16 vCPUs.", "VASP, r²SCAN ΔSCF core-level binding energy from a ground state and a core-hole run, 2 runs: 8.3 min (36 atoms, 4×4×4 k-mesh) and 36 min (42 atoms, 32 k-points, spin-polarised) on 16 vCPUs (AMD EPYC).", "Together these used 16 vCPU-hours.", "Its runs, timed or not, include those on its reference."]}}